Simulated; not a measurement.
{"formula": "Pd7Zn", "space_group": "Fm-3m", "property": "optical response and colour of a metal", "method": {"name": "r²SCAN", "program": "dft", "known_error": "In our tests on 21 metals, its reflectance near 633 nm missed the measured one by 4 percentage points in the median, but by 19 to 28 in copper, TiN and AuAl₂, and in an earlier test by 38 in VN."}, "notes": ["The spectrum is that of independent particles, without local fields or spin–orbit coupling. The free electrons' damping isn't calculated, but taken as 0.1 eV. The transitions between bands are smeared by 0.1 eV, and their lifetimes, which would smooth peaks and dips, are left out.", "A reflectance is a flat surface's at normal incidence, and the colour is that of its mirror reflection in daylight. They and ε are means over polarisations. The film is free-standing and has that mean ε, and the sunlight is AM1.5G. The sphere is far smaller than the wavelength, and a value for a range is a mean over photon energy.", "These are the figures of the magnetic order that is given, and can change much with that order. The plasma energy and colour can be far off if the moments are false.", "The lowest plasmon is taken as the first energy at which ε₁ rises through zero with an ε₂ under 2, or under 5 if that zero is sharp."], "caution": "The crystal's structure or ground state is in some doubt; see the notes after the results.", "structure": {"cell": {"a": 7.777}, "sites": [["Pd", "4a", 0, 0, 0], ["Pd", "24d", 0, 0.25, 0.25], ["Zn", "4b", 0.5, 0.5, 0.5]], "relaxed_in": "r²SCAN", "starting_structure": "a calculated one from the Open Quantum Materials Database"}, "values": {"unscreened_plasma_energy_of_free_electrons_eV": 6.15, "lowest_plasmon_eV": null, "interband_onset_eV": null, "reflectance_percent": {"450 nm": 61, "550 nm": 66, "633 nm": 72, "650 nm": 73}, "permittivity_at_633_nm": {"ε1": -15, "ε2": 16}, "interband_ε2": {"0.5 eV": 81, "0.75 eV": 53, "1 eV": 38, "1.25 eV": 29, "1.5 eV": 25, "2 eV": 15, "3 eV": 9.7, "5 eV": 5.4}, "plasmonic_quality_−ε1/ε2_at_633_nm": 0.94, "colour_CIELAB": {"L*": 85, "a*": 2, "b*": 5, "C*": 5}, "sunlight_absorbed_by_an_opaque_piece_percent": 26, "daylight_through_a_10_nm_film_percent": 27, "absorption_of_a_small_sphere_in_water_um2_per_um3": {"400 to 700 nm": 18, "700 to 1350 nm": 3.1}, "mean_interband_ε2_from_800_to_2500_nm": 42}, "ground_state": {"method": "r²SCAN", "program": "dft", "energy_above_hull_meV_per_atom": 8, "magnetic_order": "ferromagnetic", "kind_of_order_is_decided_in_this_method": false}, "notes_on_the_results": {"notes": ["The mean ε₁ first rises through zero at 7.80 eV, but with an ε₂ of 2.2 that is too damped to count as a plasmon. With such a loss a zero counts only if its width is under a fifth of its energy, and this one's width is 6.29 eV. The mean ε has no plasmon up to 24 eV.", "The mean ε₂ of the transitions between bands is already over 1 at 0.3 eV, the lowest energy that is looked at, so no onset is given.", "The absorption of a small sphere of it in water has no strong, clear peak between 0.5 and 5 eV, but rises to 96 μm² per μm³ by 5 eV. The sphere's plasmon needs ε₁ near −3.5 and a small ε₂.", "The remaining notes are on the crystal's structure and ground state.", "The magnetic order is undecided, since the lowest states are too close to rank with confidence. DFT often gives a metal weak moments that the real one lacks, so this one's may not be real."]}, "run_times": {"this_property": ["r²SCAN single point with independent-particle optics (8 atoms, 9×9×9 k-mesh, 72 empty bands, k·p interpolation between the k-points, spin-polarised): 18 min on 4 vCPUs (AMD EPYC)."]}}